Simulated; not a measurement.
{"formula": "Hf3Ni2Ir", "space_group": "Cmmm", "property": "plasma frequency and Fermi velocity", "method": {"name": "r²SCAN", "program": "The DFT code and BoltzTraP2 26.3.1", "known_error": "In our tests on 28 metals, its plasma frequencies missed the measured ones by 13% in the median and were mostly too high, most of all in the magnets Fe and FeSn, at 1.7 and 2.6 times the measured."}, "notes": ["BoltzTraP2 interpolated the bands from 860 irreducible k-points. The sums over the Fermi surface are at 300 K, without spin–orbit coupling. The plasma frequency is Drude's, unscreened. All electrons are taken to have one mean free path λ, which isn't calculated. Correlations that make electrons heavier are left out."], "values": {"plasma_frequency_eV": 4.0, "rms_fermi_velocity_1e5_m_per_s": 4.0, "resistivity_times_mean_free_path_1e-16_ohm_m2": 13.0, "lowest_plasma_frequency_eV": 2.88, "highest_plasma_frequency_eV": 5.32, "resistivity_times_mean_free_path_along_best_axis_1e-16_ohm_m2": 7.69, "resistivity_times_mean_free_path_along_worst_axis_1e-16_ohm_m2": 22.5}, "structure": {"cell": {"a": 4.492, "b": 13.811, "c": 3.166}, "sites": [["Hf", "2a", 0, 0, 0], ["Hf", "4i", 0, 0.3275, 0], ["Ni", "4j", 0, 0.1522, 0.5], ["Ir", "2c", 0.5, 0, 0.5]], "relaxed_in": "r²SCAN", "starting_structure": "a calculated one from the Alexandria database"}, "ground_state": {"method": "r²SCAN", "program": "dft", "energy_above_hull_meV_per_atom": 76, "magnetic_order": "none"}, "notes_on_the_results": {"notes": ["The plasma frequency is 5.32 eV along c, 3.37 along a and 2.88 along b, with a root mean square of 4.00. On their own k-mesh, these sums have 0.63 states per eV and atom at the Fermi level.", "The resistivity times λ is 7.69 × 10⁻¹⁶ Ω m² along c, 17.8 along a and 22.5 along b, with a harmonic mean of 13.0."]}, "run_times": {"this_property": ["r²SCAN single point with band energies, 3 runs (6 atoms, 432 k-points): from 15 s (bands at 149 k-points) to 28 s (bands at 320 k-points) on 4 vCPUs (AMD EPYC), summing to 67 s.", "r²SCAN single point with band energies, 2 runs (6 atoms, 432 k-points): 11 s (bands at 342 k-points) and 15 s (bands at 860 k-points) on 16 vCPUs (Intel Xeon).", "BoltzTraP2, band interpolation and Boltzmann transport, 3 runs (6 atoms, 6 bands): from 3 s (149 irreducible k-points) to 8 s (860 irreducible k-points) on 4 vCPUs (AMD EPYC), summing to 15 s.", "Together these used 12 vCPU-minutes."]}}